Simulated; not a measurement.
{"formula": "HfCu8Au3", "space_group": "R3m", "property": "electric field gradients and quadrupole couplings", "method": {"name": "r²SCAN", "program": "dft", "known_error": "These runs use's own PAW data, which differ from the ground state's."}, "notes": ["The gradients are for atoms at rest. Vzz is the tensor's principal value of largest size. A coupling is the size of eQVzz/h, for the isotope's tabulated quadrupole moment Q (Stone, IAEA, INDC(NDS)-0833, 2021). A site's number counts its element's sites in the structure's order.", "Spin–orbit coupling is left out, which can move the gradients at and beside Hf and Au. In our tests it moved some heavy elements' by next to nothing, and Bi's in Bi₂Se₃ by over half."], "caution": "Some of these results are doubtful; see the notes after them.", "structure": {"cell": {"a": 4.852, "c": 24.042}, "sites": [["Hf", "3a", 0, 0, 0], ["Cu", "3a", 0, 0, 0.1857], ["Cu", "3a", 0, 0, 0.6861], ["Cu", "9b", 0.1673, 0.8327, 0.2687], ["Cu", "9b", 0.1665, 0.8335, 0.7697], ["Au", "3a", 0, 0, 0.3724], ["Au", "3a", 0, 0, 0.4969], ["Au", "3a", 0, 0, 0.8774]], "relaxed_in": "r²SCAN", "starting_structure": "a calculated one from the Alexandria database"}, "values": {"sites": {"Hf": {"Vzz_1e21_V_per_m2": -4.29, "asymmetry": 0.0, "isotope": "177Hf", "quadrupole_coupling_size_MHz": 350, "highest_NQR_line_MHz": 75.0}, "Cu1": {"Vzz_1e21_V_per_m2": -2.68, "asymmetry": 0.0, "isotope": "63Cu", "quadrupole_coupling_size_MHz": 14.2, "highest_NQR_line_MHz": 7.12}, "Cu2": {"Vzz_1e21_V_per_m2": -5.75, "asymmetry": 0.0, "isotope": "63Cu", "quadrupole_coupling_size_MHz": 30.6, "highest_NQR_line_MHz": 15.3}, "Cu3": {"Vzz_1e21_V_per_m2": -4.42, "asymmetry": 0.43, "isotope": "63Cu", "quadrupole_coupling_size_MHz": 23.5, "highest_NQR_line_MHz": 12.1}, "Cu4": {"Vzz_1e21_V_per_m2": -4.08, "asymmetry": 0.79, "isotope": "63Cu", "quadrupole_coupling_size_MHz": 21.7, "highest_NQR_line_MHz": 11.9}, "Au1": {"Vzz_1e21_V_per_m2": 2.94, "asymmetry": 0.0, "Vzz_axis": "along c (towards a neighbouring Au)", "isotope": "197Au", "quadrupole_coupling_size_MHz": 38.8, "highest_NQR_line_MHz": 19.4}, "Au2": {"Vzz_1e21_V_per_m2": 1.31, "asymmetry": 0.0, "Vzz_axis": "along c (towards a neighbouring Au)", "isotope": "197Au", "quadrupole_coupling_size_MHz": 17.3, "highest_NQR_line_MHz": 8.66}, "Au3": {"Vzz_1e21_V_per_m2": 3.35, "asymmetry": 0.0, "Vzz_axis": "along c (towards a neighbouring Hf)", "isotope": "197Au", "quadrupole_coupling_size_MHz": 44.3, "highest_NQR_line_MHz": 22.1}}}, "ground_state": {"method": "r²SCAN", "program": "dft", "energy_above_hull_meV_per_atom": 57, "magnetic_order": "none"}, "notes_on_the_results": {"notes": ["At Au1, a coarser mesh of k-points changes the gradient by 6%.", "At Au2, a coarser mesh of k-points changes the gradient by 10%.", "At Au3, a coarser mesh of k-points changes the gradient by 19%.", "By Löwdin's projections in the DFT code, Au1's d orbitals hold 9.65 electrons, and dxy + dx²−y² − (dxz + dyz)/2 − dz² is −0.05, with z along the axis of Vzz; Au2's d orbitals hold 9.77 electrons, and dxy + dx²−y² − (dxz + dyz)/2 − dz² is −0.02, with z along the axis of Vzz; Au3's d orbitals hold 9.72 electrons, and dxy + dx²−y² − (dxz + dyz)/2 − dz² is +0.04, with z along the axis of Vzz. These counts move charge from anions to cations, so they compare only between sites with like neighbours, and to about 0.03 electron. A positive imbalance makes Vzz more positive, but uneven p orbitals, which aren't counted, often outweigh it.", "The gradient at Au1, Au2 and Au3 is less sure than the known error says. Those of linear gold(I) were 11 to 38% too small, and those of square-planar gold(III) up to 1.9 mm/s off, most of all where the measured one is near zero.", "At Hf, Cu1, Cu2, Cu3 and Cu4, a coarser mesh of k-points may change the gradient by up to a quarter, or by 0.04 × 10²¹ V/m² where it is small."]}, "run_times": {"this_property": ["r²SCAN single point with electric field gradients (12 atoms, 1,323 k-points): 2.9 min on 4 vCPUs (Intel Xeon).", "r²SCAN single point with electric field gradients on a coarser k-mesh as a check (12 atoms, 500 k-points): 74 s on 4 vCPUs (Intel Xeon).", "r²SCAN single point (12 atoms, 500 k-points): 94 s on 4 vCPUs (Intel Xeon).", "Together these used 23 vCPU-minutes."]}}